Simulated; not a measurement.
{"material": "amorphous SiO₂/largely crystalline HfO₂ with an oxide layer of 75% Mo and 25% Ba", "family": "dipole layers between amorphous silica and largely crystalline hafnia", "design": {"dopant": "Mo", "codopant": "Ba", "share": 25}, "added_cations_1e14_per_cm2": {"Ba": 1.81, "Mo": 5.44}, "method": "Learned potentials made this structure. NEP89 quenched the two films, and PET-MAD relaxed them, and then, with every mass set to 25 u, melted the middle of the stack at 5000 K, held it at 3200 K for 4.5 ps, cooled it to 1400 K in 9 ps and then to 100 K, and relaxed it. r²SCAN at 500 eV (PAW, Γ point, dipole correction) then relaxed it for up to 12 steps, towards 0.12 eV/Å. Atoms tagged 0 stayed where the potentials put them, and those tagged 2 moved as one body. The undoped stacks' and crystalline oxides' values were calculated beforehand in the DFT code, with the same PAW files. A threshold shift is the vacuum step of a blank, which is the same stack with a layer of HfO₂, less this stack's.", "check_against_measurements": "This method missed its check: for six elements, differences between mean shifts were 0.32 V off, where 0.25 was allowed and predicting no change gives 0.44. That supports a large change's direction, and not its size. The other quantities are unchecked. No measured shift was compared for Ba. No measured shift was compared for Mo.", "limits": "There is no silicon channel, gate metal or fixed charge, and the layer was put at the interface by hand. The potentials have no explicit long-range electrostatics. PET-MAD's energies favour large dipoles more than r²SCAN's do, so it probably exaggerates differences between layers. The slab's free faces can set its gap. The melt's height is fixed by an assumed volume for each oxide, which the added thickness mostly repeats.", "note": "This is one small glass. Its step scatters from glass to glass by 0.6 to 1.2 V, depending on the layer, so only the mean of many is a prediction. A state's shares are as the DFT code divides it among the atoms, and another division would give other shares.", "zero_of_the_shifts": "The blank only adds HfO₂ to HfO₂, which should shift nothing, yet its vacuum step lies 0.26 ± 0.05 V from that of the stack with no layer, for an unknown cause. So the zero of these shifts is unsure by about that much, and those from the blank were mostly more negative than the measured ones.", "threshold_shift_of_all_cells_V": {"mean": -0.727, "standard_error": 0.089, "cells": 125, "mean_from_the_stack_with_no_layer": -0.458}, "r2SCAN": {"vacuum_step_hafnia_less_silica_eV": -1.284, "slab_gap_eV": 1.994, "highest_filled_state_shares": {"O": 0.94, "Si": 0.05, "Hf": 0.0, "Mo": 0.0, "Ba": 0.01}, "lowest_empty_state_shares": {"O": 0.38, "Si": 0.0, "Hf": 0.06, "Mo": 0.56, "Ba": 0.0}, "threshold_shift_V": -0.006, "largest_force_left_eV_per_angstrom": 0.076, "dopants": {"Ba": {"effective_coordination_number": 7.21, "oxygen_bond_angstrom": 2.766, "share_of_its_oxygens_on_Si": 0.29, "share_of_its_oxygens_on_Hf": 0.29}, "Mo": {"effective_coordination_number": 3.96, "oxygen_bond_angstrom": 1.784, "share_of_its_oxygens_on_Si": 0.12, "share_of_its_oxygens_on_Hf": 0.5}}, "Si_O_Si_bridges": 46, "oxygens_on_one_Si": 4, "O_O_bonds": 0}, "structure_from_the_learned_potentials": {"cell_angstrom": [10.5, 10.5, 31.0], "elements": "O Si O Si O O O Si Si Si Si O O O O O O O Si O O O O O O O O Si Si O O O Si Si Si Si O O O O O Si O Si Si O O Si O O O Si Si Si O O Si O O O O O O O O O O Si Si O O Si O O O Hf Hf O O O O Hf Hf O O Hf O O O Hf Hf O Hf O O O O O O Hf Hf Hf O Hf Hf O O O O O O O O O Hf Hf Hf O O O O Hf Hf O O O Hf O O Hf O Hf Hf O Hf O O O O Hf O O O O O O O O Mo O Ba Mo O Mo O Mo O Mo O O O Mo O O O O O O O O Ba O", "tags": "0001110010001000011100110010001011000011000011100001111111001111101111101221112211222212211111211122221112111111111222212222221111212121221222221111111111111111111111111111", "positions_angstrom": [[5.39, 8.342, 6.033], [2.246, 3.444, 6.117], [2.34, 6.485, 8.101], [2.25, 8.411, 11.916], [8.968, 5.466, 10.72], [6.335, 9.362, 12.899], [1.194, 2.421, 5.399], [0.856, 8.887, 6.615], [7.8, 4.454, 10.287], [4.861, 2.137, 6.731], [2.404, 6.354, 6.472], [0.125, 1.775, 7.724], [9.8, 9.645, 10.538], [1.341, 10.381, 6.178], [5.27, 7.155, 8.348], [6.27, 3.005, 6.743], [5.158, 4.375, 8.592], [3.714, 3.324, 10.652], [1.038, 2.583, 11.604], [5.421, 6.843, 12.696], [3.773, 2.955, 5.824], [7.704, 4.504, 8.627], [8.961, 9.997, 12.976], [4.544, 4.285, 12.877], [3.962, 6.274, 6.103], [1.108, 8.76, 8.213], [2.401, 8.21, 10.318], [6.443, 4.4, 7.596], [5.823, 9.786, 6.646], [7.312, 9.922, 6.058], [7.499, 0.286, 10.402], [1.628, 7.661, 5.877], [5.81, 5.266, 12.659], [7.228, 1.754, 10.992], [0.986, 2.712, 8.704], [5.941, 8.342, 9.204], [6.418, 5.698, 6.604], [5.719, 9.681, 8.275], [4.51, 1.554, 12.78], [1.159, 9.579, 12.344], [4.353, 1.982, 8.282], [0.433, 1.247, 6.221], [5.031, 0.62, 6.173], [8.786, 10.09, 6.61], [10.219, 10.29, 11.988], [5.254, 8.453, 10.63], [3.684, 8.87, 12.578], [1.553, 7.498, 9.114], [9.752, 8.802, 6.347], [9.444, 0.815, 5.758], [1.853, 4.984, 5.782], [3.871, 2.885, 12.267], [0.004, 5.064, 10.45], [5.222, 8.391, 12.238], [10.499, 1.404, 12.096], [2.264, 2.64, 12.659], [7.437, 0.012, 13.283], [5.953, 2.324, 10.224], [0.121, 3.906, 9.351], [8.699, 10.322, 8.226], [7.573, 8.316, 9.489], [6.534, 4.921, 11.227], [6.826, 5.062, 13.979], [0.6, 6.481, 9.946], [1.459, 2.017, 10.099], [2.088, 3.343, 7.716], [0.552, 4.16, 11.7], [8.425, 9.705, 9.668], [4.733, 3.035, 9.453], [8.289, 2.951, 10.71], [7.225, 1.456, 12.571], [5.295, 6.881, 6.746], [8.965, 10.421, 18.586], [7.72, 0.512, 25.597], [7.392, 9.262, 23.784], [4.564, 5.73, 21.462], [7.386, 0.662, 19.769], [0.785, 7.52, 21.995], [10.161, 0.516, 25.546], [4.863, 9.268, 23.587], [6.49, 9.315, 20.049], [9.952, 6.224, 18.158], [1.03, 4.012, 24.072], [2.469, 4.01, 25.599], [4.91, 7.516, 25.546], [8.866, 5.762, 25.172], [0.673, 4.013, 21.875], [7.72, 4.012, 25.601], [2.143, 2.262, 23.784], [10.054, 2.324, 21.452], [7.179, 7.358, 19.79], [0.814, 9.31, 19.979], [7.371, 3.944, 20.395], [5.723, 0.5, 21.929], [2.47, 0.511, 25.598], [8.21, 8.879, 16.239], [8.028, 3.043, 15.71], [2.2, 2.931, 15.933], [7.392, 2.263, 23.785], [3.614, 5.761, 25.173], [3.615, 9.26, 25.172], [6.28, 4.013, 24.074], [0.631, 6.29, 19.813], [9.961, 5.755, 21.454], [9.91, 9.298, 21.526], [2.142, 9.262, 23.784], [6.064, 4.052, 22.001], [6.054, 7.418, 21.757], [9.994, 7.361, 14.321], [8.723, 4.044, 21.822], [0.742, 0.529, 21.976], [8.656, 2.461, 19.77], [3.574, 4.055, 21.429], [6.098, 2.327, 20.042], [4.704, 2.434, 21.519], [1.029, 0.512, 24.073], [8.866, 2.262, 25.174], [10.161, 4.017, 25.543], [10.115, 2.269, 23.588], [8.797, 7.593, 21.334], [7.721, 7.512, 25.598], [1.03, 7.512, 24.07], [8.865, 9.262, 25.173], [2.47, 7.51, 25.596], [10.114, 9.271, 23.587], [10.113, 5.77, 23.587], [4.937, 9.152, 21.465], [3.498, 7.455, 21.915], [3.315, 9.378, 20.262], [2.149, 7.655, 20.444], [2.142, 5.76, 23.784], [4.749, 5.862, 18.087], [6.279, 7.512, 24.072], [5.972, 5.438, 19.873], [6.279, 0.511, 24.072], [5.996, 7.336, 18.169], [7.392, 5.761, 23.786], [10.161, 7.517, 25.543], [3.537, 6.414, 19.619], [3.615, 2.261, 25.174], [4.865, 2.267, 23.59], [4.91, 4.016, 25.545], [4.911, 0.513, 25.544], [4.863, 5.77, 23.589], [4.876, 9.841, 16.09], [0.708, 1.809, 19.781], [0.024, 10.374, 16.368], [8.604, 5.476, 19.667], [2.337, 4.436, 16.792], [6.689, 0.883, 17.81], [2.89, 0.526, 14.558], [6.004, 0.632, 16.166], [0.265, 7.743, 17.195], [9.52, 9.202, 17.241], [7.298, 0.371, 14.856], [1.155, 7.023, 14.4], [2.326, 0.485, 18.191], [1.947, 0.455, 19.836], [2.01, 8.367, 15.063], [8.695, 0.39, 21.353], [3.423, 4.019, 18.135], [7.388, 4.632, 15.71], [8.757, 7.818, 18.653], [1.789, 7.016, 12.608], [8.669, 5.567, 16.499], [0.706, 4.607, 17.634], [6.086, 4.644, 16.888], [3.223, 1.355, 20.718], [3.5, 5.893, 16.499], [5.06, 1.996, 15.754], [10.058, 2.144, 17.384], [1.374, 5.428, 15.203]]}, "structure_after_r2SCAN": {"cell_angstrom": [10.5, 10.5, 31.0], "elements": "O Si O Si O O O Si Si Si Si O O O O O O O Si O O O O O O O O Si Si O O O Si Si Si Si O O O O O Si O Si Si O O Si O O O Si Si Si O O Si O O O O O O O O O O Si Si O O Si O O O Hf Hf O O O O Hf Hf O O Hf O O O Hf Hf O Hf O O O O O O Hf Hf Hf O Hf Hf O O O O O O O O O Hf Hf Hf O O O O Hf Hf O O O Hf O O Hf O Hf Hf O Hf O O O O Hf O O O O O O O O Mo O Ba Mo O Mo O Mo O Mo O O O Mo O O O O O O O O Ba O", "tags": "0001110010001000011100110010001011000011000011100001111111001111101111101221112211222212211111211122221112111111111222212222221111212121221222221111111111111111111111111111", "positions_angstrom": [[5.39, 8.342, 6.033], [2.246, 3.444, 6.117], [2.34, 6.485, 8.101], [2.249, 8.376, 11.914], [8.964, 5.458, 10.719], [6.35, 9.331, 12.845], [1.194, 2.421, 5.399], [0.856, 8.887, 6.615], [7.799, 4.447, 10.28], [4.861, 2.137, 6.731], [2.404, 6.354, 6.472], [0.125, 1.775, 7.724], [9.804, 9.634, 10.52], [1.341, 10.381, 6.178], [5.27, 7.155, 8.348], [6.27, 3.005, 6.743], [5.158, 4.375, 8.592], [3.701, 3.339, 10.624], [1.034, 2.58, 11.597], [5.423, 6.814, 12.697], [3.773, 2.955, 5.824], [7.704, 4.504, 8.627], [8.976, 9.981, 12.957], [4.539, 4.262, 12.851], [3.962, 6.274, 6.103], [1.108, 8.76, 8.213], [2.407, 8.192, 10.318], [6.443, 4.4, 7.596], [5.823, 9.786, 6.646], [7.312, 9.922, 6.058], [7.499, 0.285, 10.398], [1.628, 7.661, 5.877], [5.802, 5.238, 12.616], [7.219, 1.748, 10.996], [0.986, 2.712, 8.704], [5.941, 8.342, 9.204], [6.418, 5.698, 6.604], [5.719, 9.681, 8.275], [4.5, 1.519, 12.676], [1.167, 9.56, 12.322], [4.353, 1.982, 8.282], [0.433, 1.247, 6.221], [5.031, 0.62, 6.173], [8.786, 10.09, 6.61], [10.228, 10.274, 11.966], [5.243, 8.417, 10.623], [3.682, 8.83, 12.577], [1.553, 7.498, 9.114], [9.752, 8.802, 6.347], [9.444, 0.815, 5.758], [1.853, 4.984, 5.782], [3.864, 2.872, 12.226], [0.0, 5.064, 10.45], [5.22, 8.356, 12.228], [10.514, 1.384, 12.091], [2.266, 2.642, 12.638], [7.448, -0.027, 13.25], [5.951, 2.321, 10.22], [0.121, 3.906, 9.351], [8.699, 10.322, 8.226], [7.571, 8.314, 9.491], [6.512, 4.918, 11.179], [6.855, 4.964, 13.882], [0.59, 6.482, 9.937], [1.458, 2.015, 10.096], [2.088, 3.343, 7.716], [0.535, 4.152, 11.701], [8.422, 9.704, 9.663], [4.735, 3.034, 9.447], [8.281, 2.946, 10.716], [7.234, 1.436, 12.574], [5.295, 6.881, 6.746], [8.827, 10.203, 18.383], [7.599, 0.221, 25.45], [7.271, 8.971, 23.636], [4.466, 5.444, 21.308], [7.274, 0.397, 19.632], [0.683, 7.24, 21.856], [10.04, 0.226, 25.399], [4.742, 8.978, 23.44], [6.409, 9.038, 19.945], [9.854, 6.016, 18.031], [0.908, 3.721, 23.925], [2.348, 3.72, 25.452], [4.789, 7.226, 25.398], [8.745, 5.472, 25.025], [0.565, 3.723, 21.718], [7.599, 3.721, 25.454], [2.022, 1.971, 23.638], [9.943, 2.041, 21.297], [7.075, 7.087, 19.651], [0.708, 9.032, 19.828], [7.268, 3.679, 20.245], [5.611, 0.219, 21.786], [2.349, 0.22, 25.451], [7.985, 8.619, 16.106], [7.956, 2.846, 15.633], [2.043, 2.805, 15.714], [7.271, 1.973, 23.638], [3.493, 5.471, 25.026], [3.494, 8.97, 25.025], [6.158, 3.723, 23.927], [0.54, 6.045, 19.672], [9.867, 5.47, 21.301], [9.809, 9.0, 21.382], [2.021, 8.971, 23.637], [5.956, 3.779, 21.849], [5.946, 7.128, 21.613], [9.914, 7.393, 14.188], [8.612, 3.77, 21.674], [0.652, 0.238, 21.821], [8.55, 2.186, 19.625], [3.475, 3.775, 21.254], [6.0, 2.058, 19.908], [4.596, 2.154, 21.368], [0.908, 0.222, 23.926], [8.745, 1.972, 25.027], [10.04, 3.727, 25.396], [9.994, 1.978, 23.441], [8.697, 7.3, 21.211], [7.6, 7.221, 25.451], [0.909, 7.222, 23.923], [8.744, 8.971, 25.026], [2.349, 7.22, 25.45], [9.993, 8.981, 23.44], [9.992, 5.48, 23.44], [4.842, 8.873, 21.323], [3.394, 7.167, 21.793], [3.212, 9.108, 20.135], [2.067, 7.385, 20.321], [2.021, 5.47, 23.637], [4.638, 5.646, 17.917], [6.158, 7.222, 23.926], [5.875, 5.166, 19.706], [6.158, 0.221, 23.925], [5.893, 7.111, 18.041], [7.272, 5.471, 23.639], [10.04, 7.226, 25.396], [3.446, 6.162, 19.479], [3.494, 1.97, 25.027], [4.744, 1.977, 23.443], [4.789, 3.726, 25.398], [4.79, 0.223, 25.398], [4.742, 5.48, 23.442], [4.766, 9.618, 15.783], [0.593, 1.532, 19.631], [-0.215, 10.146, 16.129], [8.519, 5.214, 19.515], [2.197, 4.29, 16.611], [6.438, 0.537, 17.736], [2.813, 0.46, 14.43], [5.873, 0.399, 16.046], [0.094, 7.518, 16.984], [9.336, 8.971, 17.046], [7.273, 0.278, 14.83], [1.054, 7.01, 14.381], [2.184, 0.193, 18.042], [1.826, 0.173, 19.695], [1.914, 8.346, 15.047], [8.608, 0.098, 21.194], [3.316, 3.827, 17.913], [7.328, 4.437, 15.6], [8.66, 7.602, 18.541], [1.763, 6.992, 12.608], [8.592, 5.377, 16.392], [0.596, 4.392, 17.5], [5.988, 4.455, 16.732], [3.128, 1.079, 20.536], [3.384, 5.757, 16.36], [4.946, 1.791, 15.676], [10.011, 1.9, 17.231], [1.208, 5.369, 15.125]]}, "run_times": ["melt and quench of 2 cells with the learned potential PET-MAD, 64 runs (172 atoms): 2,215 to 5,011 s each on 4 vCPUs (AMD EPYC, Intel Xeon).", "r²SCAN relaxation, 128 runs (172 atoms): 112 to 2,247 s each on 16 vCPUs (AMD EPYC, Intel Xeon).", "HSE06 single point, 4 runs (172 atoms): 556 to 752 s each on 16 vCPUs (AMD EPYC, Intel Xeon)."]}